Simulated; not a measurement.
{"formula": "MnAuTe2", "space_group": "R-3m", "property": "altermagnetism and spin splitting", "method": {"name": "r²SCAN+rVV10", "program": "dft", "known_error": "Its classing of a given order agreed with a second analysis for all 137 antiferromagnets in our tests, so it is as sure as the calculated order and structure."}, "notes": ["The values leave out spin–orbit coupling.", "The remaining notes are on the crystal's structure and ground state.", "r²SCAN+rVV10 can give a metal moments that are too large, or that the real one lacks, and can choose the wrong order."], "structure": {"cell": {"a": 4.003, "c": 24.509}, "sites": [["Mn", "3a", 0, 0, 0], ["Au", "3b", 0, 0, 0.5], ["Te", "6c", 0, 0, 0.3953]], "relaxed_in": "r²SCAN+rVV10", "starting_structure": "a calculated one from the Alexandria database"}, "values": {"is_altermagnet": false, "largest_spin_moment_within_a_sphere_μB": 4.06}, "ground_state": {"method": "r²SCAN+rVV10", "program": "dft", "energy_above_hull_meV_per_atom": 116, "magnetic_order": "antiferromagnetic"}, "notes_on_the_results": {"notes": ["In the calculated order, spins are parallel out to 8.01 Å, and opposed in all of the Mn–Mn pairs at 8.49 Å and in all at 9.39 Å. The real crystal's pattern can be another.", "It isn't an altermagnet, since a translation takes one spin's atoms to the other's, which makes the two spins' bands the same at every k-point. None of the orders that were searched is one."]}}